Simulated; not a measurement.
{"formula": "Al2SnO5", "space_group": "Cmcm", "property": "Seebeck coefficient against doping and temperature", "of": {"carriers": "electrons"}, "method": {"name": "Boltzmann equation at a constant relaxation time, on HSE06's bands with spin–orbit coupling, as our own script fitted them to its levels and r²SCAN's", "program": "The DFT code and BoltzTraP2 26.3.1", "known_error": "In our only tests with gaps over 1 eV in r²SCAN, on three oxides and TiCoSb, whose gaps reach 2.2 eV, it fell short of all 14 measured coefficients, typically by a third."}, "notes": ["BoltzTraP2 interpolated the bands from 459 k-points that symmetry leaves distinct, and misses further points near the edges by about 1 meV.", "Each mass is that of one parabolic band with as many electrons and the same conductivity or Seebeck coefficient.", "The values without an axis are for grains of all orientations side by side.", "While one sign of carrier conducts, the coefficient depends on how the relaxation time changes with energy, and not on its length. The second set of values has scattering in proportion to the density of states, which in doped crystals missed measurements by more, nearly always falling short, and sometimes had the wrong sign.", "The highest power factor is sought among the dopings of 10¹⁷ to 10²¹ per cm³ that give the coefficient the carriers' own sign, and leave the Fermi level within 0.5 eV of the gap.", "Doping only moves the Fermi level in the static crystal's bands, which is crude at 10²¹ per cm³. Phonon drag and polarons are left out, and whether the crystal can be so doped or so heated isn't calculated.", "The remaining notes are on the crystal's structure and ground state.", "The gap in r²SCAN is typically 20 to 30% too narrow, by our tests."], "caution": "Some of these results are doubtful; see the notes after them.", "structure": {"cell": {"a": 3.637, "b": 9.571, "c": 10.057}, "sites": [["Al", "8f", 0, 0.1361, 0.0528], ["Sn", "4c", 0, 0.8133, 0.25], ["O", "4c", 0, 0.2226, 0.25], ["O", "8f", 0, 0.0435, 0.6097], ["O", "8f", 0, 0.3102, 0.5659]], "relaxed_in": "r²SCAN", "starting_structure": "a calculated one from the Alexandria database"}, "values": {"net_doping_per_cm3": [1e+18, 1e+19, 1e+20, 1e+21], "seebeck_coefficient_microvolt_per_K": {"300 K": [-376, -188, -57, null], "600 K": [-467, -273, -106, null], "900 K": [-521, -325, -146, null]}, "seebeck_coefficient_with_scattering_by_density_of_states_microvolt_per_K": {"300 K": [-326, -146, -34, null], "600 K": [-417, -224, -69, null], "900 K": [-469, -273, -101, null]}, "seebeck_coefficient_by_axis_microvolt_per_K": {"a": {"300 K": [-377, -189, -57, null], "600 K": [-468, -274, -108, null], "900 K": [-523, -327, -148, null]}, "b": {"300 K": [-376, -188, -56, null], "600 K": [-466, -272, -105, null], "900 K": [-520, -324, -144, null]}, "c": {"300 K": [-376, -188, -56, null], "600 K": [-467, -272, -106, null], "900 K": [-521, -325, -146, null]}}, "conductivity_over_relaxation_time_1e18_per_ohm_m_s": {"300 K": [0.069, 0.68, 6.4, null], "600 K": [0.066, 0.66, 6.2, null], "900 K": [0.064, 0.63, 6.1, null]}, "conductivity_over_relaxation_time_by_axis_1e18_per_ohm_m_s": {"a": {"300 K": [0.068, 0.67, 6.4, null], "600 K": [0.066, 0.65, 6.2, null], "900 K": [0.064, 0.63, 6.1, null]}, "b": {"300 K": [0.059, 0.58, 5.4, null], "600 K": [0.057, 0.56, 5.3, null], "900 K": [0.054, 0.54, 5.1, null]}, "c": {"300 K": [0.08, 0.79, 7.4, null], "600 K": [0.077, 0.76, 7.2, null], "900 K": [0.074, 0.73, 7.0, null]}}, "fermi_level_above_the_conduction_band_bottom_eV": {"300 K": [-0.05, 0.02, 0.18, null], "600 K": [-0.15, -0.02, 0.17, null], "900 K": [-0.28, -0.09, 0.15, null]}, "conductivity_mass_in_electron_masses": {"300 K": [0.41, 0.41, 0.44, null], "600 K": [0.43, 0.43, 0.45, null], "900 K": [0.44, 0.44, 0.47, null]}, "seebeck_mass_in_electron_masses": {"300 K": [0.4, 0.4, 0.41, null], "600 K": [0.41, 0.41, 0.42, null], "900 K": [0.41, 0.41, 0.42, null]}, "highest_power_factor_over_relaxation_time_1e10_W_per_m_K2_s": {"300 K": 2.6, "600 K": 7.2, "900 K": 13}, "doping_at_that_power_factor_per_cm3": {"300 K": 2e+19, "600 K": 6e+19, "900 K": 1e+20}, "seebeck_coefficient_at_that_power_factor_microvolt_per_K": {"300 K": -130, "600 K": -137, "900 K": -134}, "gap_of_these_bands_eV": 5.1}, "ground_state": {"method": "r²SCAN", "program": "dft", "energy_above_hull_meV_per_atom": 98, "magnetic_order": "none"}, "notes_on_the_results": {"notes": ["The bands are r²SCAN's, corrected by a fit to HSE06's own levels at 60 k-points. Near the edges the fit misses a point that is left out of it by about 9 meV, on average.", "The bands have a gap of 5.10 eV, against a gap of 4.06 eV in r²SCAN with spin–orbit coupling.", "Within 0.3 eV of their bottom, the conduction bands have minima at Γ (one valley). Near the valence band's top the fit misses one of HSE06's own levels by 50 meV.", "A null Seebeck coefficient at one doping is where the Fermi level would lie over 0.5 eV beyond the gap, which wasn't calculated."]}, "run_times": {"this_property": ["r²SCAN+SOC single point with band energies, 7 runs (16 atoms, 80 k-points): from 10 s (bands at 11 k-points) to 31 s (bands at 109 k-points) on 16 vCPUs (AMD EPYC), summing to 2.5 min.", "Gaussian-process model of a hybrid's correction to the bands, 4 runs: 2 to 7 s each on 4 vCPUs (Intel Xeon), summing to 17 s.", "HSE06+SOC single point with band energies, 3 runs (16 atoms, 24 k-points, light settings): from 54 s to 61 s (both of those: bands at 15 k-points) on 16 vCPUs (AMD EPYC), summing to 2.9 min.", "BoltzTraP2, band interpolation and Boltzmann transport (16 atoms, 13 bands, 459 irreducible k-points): 7 s on 4 vCPUs (Intel Xeon).", "BoltzTraP2, band interpolation and search for valleys (16 atoms, 13 bands, 459 irreducible k-points): 4 s on 4 vCPUs (Intel Xeon).", "Together these used 88 vCPU-minutes."]}}